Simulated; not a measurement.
{"formula": "DyZnAl", "space_group": "P6_3/mmc", "property": "relaxed structure and formation energy", "method": {"name": "r²SCAN", "program": "our DFT code", "known_error": "On compounds of trivalent lanthanides with 4f in the core in our tests, it missed measured volumes by 1.5% and five formation enthalpies by 0.1 eV per atom on average. Its competing phases and elements may have used one too. Put on one zero, their energies agreed within 0.13 meV per atom in nine of ten, but about one magnetic run in fifty ended in another state."}, "notes": ["A learned potential took the relaxation's first steps, and DFT finished it. No distortion of lower symmetry was looked for, except any that an order of spins or orbitals brings, so the crystal may be unstable against one.", "The hull is built from a list of measured and predicted phases of these elements, in the same method. Most of those were relaxed by a learned potential and then loosely by DFT, which in a few left the potential's cell as it was.", "The states at the Fermi level are averaged over about 0.1 eV.", "A real form can lie above another if it is made at high pressure or temperature. DFT can also misrank two forms, as r²SCAN puts rutile above anatase, and hcp Co above bcc.", "Dy is calculated as trivalent, with its 4f electrons held in the core, so their moment and levels are left out. Its PAW file is pslibrary's, regenerated with an added f projector that was set by agreement with VASP.", "Holding 4f in the core leaves false steps in formation energy from one lanthanide to the next. The energy above the hull mostly cancels these steps. A frozen 4f shell overstates the lanthanides' contraction. In our r²SCAN tests against measured cells, insulators' volumes were typically 2% too large with Pr or Nd and 1 to 2% too small with Dy to Tm, against 0.5% too large with Y, La or Lu."], "structure": {"cell": {"a": 4.432, "c": 7.213}, "sites": [["Dy", "2a", 0, 0, 0], ["Zn", "2c", "1/3", "2/3", 0.25], ["Al", "2d", "1/3", "2/3", 0.75]], "relaxed_in": "r²SCAN", "before_relaxation": {"source": "a calculated one from the Materials Project", "space_group": "P6_3/mmc", "cell": {"a": 4.441, "c": 7.177}, "sites": [["Dy", "2a", 0, 0, 0], ["Zn", "2c", "1/3", "2/3", 0.25], ["Al", "2d", "1/3", "2/3", 0.75]]}}, "values": {"formation_energy_eV_per_atom": -0.511, "energy_above_hull_meV_per_atom": 13, "band_gap_eV": 0.0, "states_at_fermi_level_per_eV_per_atom": 0.61, "unenhanced_sommerfeld_coefficient_mJ_per_K2_per_mol_of_atoms": 1.44, "density_g_per_cm3": 6.9, "volume_Å3_per_atom": 20.46, "magnetic_order_without_4f_moments": "none", "dimensions_of_bonding": 3, "is_polar": false, "nearest_neighbours_Å": {"Zn–Al": 2.56, "Dy–Zn": 3.13}, "neighbours": {"Dy": "6 Zn at 3.13 Å, 6 Al at 3.13 Å and 2 Dy at 3.61 Å", "Zn": "3 Al at 2.56 Å and 6 Dy at 3.13 Å", "Al": "3 Zn at 2.56 Å and 6 Dy at 3.13 Å"}, "lowest_mixture_of_other_formulas": [{"formula": "Dy2Zn3Al", "space_group": "Cm", "share_of_atoms": 0.667, "formation_energy_eV_per_atom": -0.49, "structure_is_by_analogy": true}, {"formula": "DyAl2", "space_group": "Fd-3m", "share_of_atoms": 0.333, "formation_energy_eV_per_atom": -0.591, "structure_is_from": "the Materials Project"}], "energy_above_that_mixture_meV_per_atom": 13}, "notes_on_the_results": {"notes": ["The formation energy is relative to hcp Dy (taken without spin, though weak 5d moments would lower it by about 20 meV per atom), hcp Zn and fcc Al.", "Another structure of this formula, one built by analogy with a form of SmZnAl, in space group C2/m, lies 6 meV per atom below the crystal. That structure has a formation energy of −0.517 eV per atom and 20.2 Å³ per atom, and is listed with 6 atoms in its primitive cell. On its own mesh of k-points, that structure's gap is zero in r²SCAN.", "The relaxed crystal is itself among the listed phases, one from the Materials Project, and the Materials Project or the COD lists a sample in its space group.", "No lower state came from starting with parallel or opposed spins. The first, coarse run had moments, which died in the relaxation."]}, "run_times": {"relaxation_and_ground_state": ["Our DFT code, r²SCAN single point, 13 runs: from 3 s (6 atoms, 320 k-points, light settings) to 26 s (12 atoms, 256 k-points, spin-polarised, light settings) on 4 vCPUs, summing to 2.4 min.", "Our DFT code, r²SCAN relaxation (6 atoms, 486 k-points, spin-polarised, 5 steps): 22 s on 4 vCPUs (Intel Xeon 6975P-C).", "Our DFT code, r²SCAN relaxation (6 atoms, 486 k-points, spin-polarised, 5 steps): 14 s on 16 vCPUs (AMD EPYC).", "Our DFT code, r²SCAN single point with band energies (6 atoms, 486 k-points, bands at 155 k-points): 13 s on 4 vCPUs (AMD EPYC).", "Together these used 16 vCPU-minutes."]}}